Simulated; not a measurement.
{"subject": "A step of wet etching: the Si–Si bond of SiH₃–SiH₃, attacked in water by HF₂⁻, with 1 further water molecule", "context": "The cluster is a free molecule that stands for one site of silicon, with no lattice to hold it. The etchant is met in buffered and dilute HF. Clusters and etchants are crossed systematically, so this needn't be a workable etch, and one step's rate isn't a film's etch rate.", "cluster_smiles": "[SiH3:1][SiH3:2]", "etchant_smiles": "[F-:3].F", "numbered_atoms": "1 is the centre, 2 leaves it, and 3 or an atom like it attacks. Protons on N, O, S and halogens are free to move, so the names are of the starting forms.", "total_charge": -1, "method": {"search": "A learned potential (OrbMol-v2), with a correction for the solvent that we fitted to DFT, searched at random for the complexes, intermediates and saddles, with protons passing directly or by way of the other molecules. It kept only paths on which the named etchant breaks the named bond, though a water may bind the centre too, and which leave the cluster's other bonds whole. So an attack by another of the molecules, on another bond or on a capping group may be faster. Most of that search ran on a quicker network that we taught to copy the potential, which then refined the lowest. All structures are closed shells, so no path by way of radicals, or of the solid's own electrons and holes, was searched.", "structures_and_vibrations": "B3LYP-D4 in PySCF, in a C-PCM continuum of water with SMD's radii (but at least 2 Å for metals), then converged the lowest candidates, followed each saddle downhill to both its ends by relaxations in short steps, and gave the vibrations, by differences of its forces. Its basis is def2-SVP on H to F, and def2-TZVP on heavier atoms without the main groups' f functions, with diffuse functions on N, chalcogens and halogens. Every structure, vibration and energy here is from DFT or beyond. ", "energies": "Final energies are single points by PySCF, in the def2-TZVPD basis with density fitting, in SMD's continuum of water at 25 °C, with SMD18's radii for Br and I and at least 2 Å for each metal. Elements past Kr have def2's scalar-relativistic core potentials, and there is no other relativity, no spin–orbit coupling and no counterpoise correction. The second continuum is C-PCM, with 1.2 times the van der Waals radii (1.32 Å for H, and at least 2.4 Å for metals) and no surface tensions. The values in a vacuum are on the same structures. There most ions with two or more negative charges don't bind their last electrons, which only the basis holds in. CCSD(T) is a composite estimate of its basis limit in a vacuum, with ωB97M-V's solvation energy added: Hartree–Fock in quadruple zeta, MP2's correlation extrapolated from triple and quadruple zeta (both by PySCF), and Psi4's DLPNO-CCSD(T) less its local MP2 in triple zeta, with its normal cut-offs, but for a tight one on pairs and looser ones on triples. The bases are jun-cc-pV(n+d)Z for H, B to F and Al to Cl, cc-pwCVnZ for the d block, and aug-cc-pwCVnZ less its highest diffuse shell for the heavier p block, with core potentials from Cu on. The d block's outer cores and the heavier p block's d shells are correlated, and other cores are frozen. On 14 small reactions of ours, the local approximation was 0.014 eV (0.6% of their mean size) from canonical CCSD(T) on average, and at most 0.04 eV (3%), and bound every complex a little too weakly.", "charges_and_bond_orders": "Charges, Wiberg's bond orders (both in intrinsic atomic orbitals) and frontier levels are ωB97M-V's in SMD. Atoms are numbered by their lines in that point's own structure, and angles are in degrees.", "free_energies": "A free energy adds to each method's energy the zero-point and thermal terms of a rigid rotor and harmonic oscillator, with Grimme's free-rotor entropy for soft modes, at 1 mol/L. Each state is the lowest arrangement that was found for it, with no symmetry number or entropy of conformers, so values are for one bond. Changes of conformer and of hydrogen bonds, the moves of protons away from an intermediate's centre or within the reactants' and products' complexes, and a metal's uptake of water are all taken to be fast.", "barriers_and_rates": "The barrier is the largest rise in free energy along the path, from the separate reactants, their complex, or any intermediate that is reached before that rise's top. B3LYP-D4, with estimated thermal terms, judges which minima off the path are so reached. But where such a minimum seemed deep enough to raise the barrier, and its way in lay within about 30 kJ/mol of that top, ωB97M-V at 25 °C settles it for all methods. Every method's barrier is along the path that is lowest by ωB97M-V, which needn't be its own lowest. Rates are Eyring's, with no tunnelling or recrossing. The continuum is that of pure water at 25 °C at every temperature, which is a rough stand-in for a hot or concentrated bath, and its own entropy is counted in the energy. Bringing molecules together costs a gas's entropy here, so a barrier from the separate reactants probably grows too fast with temperature, by roughly 15 kJ/mol in 100 K, and these rates give no reliable activation energy."}, "known_errors": "These calculations missed their check against measurements, in every method. On 31 measured rates of molecules in water, ωB97M-V's barriers are 13 kJ/mol (17%) off on average, which is over a hundredfold in rate. It orders 49 of 53 clearly different pairs of molecules' rates rightly, but its differences are about as far off as the measured ones are large. Against 19 etch rates of Si, Ge and their compounds, each taken as one site's barrier, it's 27 kJ/mol (30%) off, and orders only 16 of 21 clear pairs rightly, so it doesn't predict selectivities. Its 22 activation energies are 30 kJ/mol (51%) too low on average. No molecule tested an oxidation, fluoride's attack on Si, or any bond of Si or Ge but Si–O, and nothing tested HfO₂, ZrO₂, a low-k film or any III–V compound but AlN. For Si–Si and Si–H bonds, ωB97M-V's barriers are 4 kJ/mol (5%) off on average against five etch rates of silicon, in baths with no oxidant. The continuum alone hydrates a small ion too weakly, so with few waters the separate reactants lie too high, by tens of kJ/mol where there are none, and the levels above them are too low. The barrier can still be much higher, with so little water to carry a proton or hydrate the group that leaves. In our own tests, three new searches in place of the one, with an earlier and less thorough way of following them up, moved 102 barriers by 4 kJ/mol (6%) on average, 13 of them by over 10, and by at most 26. Converging and vibrating the structures again in a triple-zeta basis on every atom moved 21 smaller cases' barriers by 1.2 kJ/mol (1.4%) on average, and by at most 4. The forces leave out the grid's response. Adding it, on a finer grid, moved 34 structures' free energies by 0.3 kJ/mol on average (0.4% of a typical barrier), and by at most 3.", "separate_reactants": {"about": "The zero of every level is the cluster alone at 1 mol/L, and the etchant together with its waters at 1 mol/L, each in the continuum.", "cluster": {"centre": "Si1", "centre's_charge": 0.39, "centre's_neighbours": [{"atoms": "Si1–Si2", "group": "SiH₃, which leaves", "length_ang": 2.348, "bond_order": 1.01, "charge": 0.39}, {"atoms": "Si1–H3", "group": "H", "length_ang": 1.487, "bond_order": 0.96, "charge": -0.13, "angle_from_the_leaving_atom": 110}, {"atoms": "Si1–H4", "group": "H", "length_ang": 1.487, "bond_order": 0.96, "charge": -0.13, "angle_from_the_leaving_atom": 110}, {"atoms": "Si1–H5", "group": "H", "length_ang": 1.487, "bond_order": 0.96, "charge": -0.13, "angle_from_the_leaving_atom": 110}], "highest_filled_eV": -10.248, "lowest_empty_eV": 1.155}, "etchant_with_its_waters": {"molecules": "HF₂⁻ + H₂O", "highest_filled_eV": -11.22, "imaginary_modes_counted_as_real_per_cm": ["16i"]}}, "mechanism": "associative: the centre takes a new group, and the bond breaks afterwards", "lowest_path_found": [{"point": "the reactants' complex", "molecules": "Si₂H₆ + HF₂⁻ + H₂O", "free_energy_at_25_C_kJ_per_mol": {"ωB97M-V": 31.1, "PBE0-D3(BJ)": 31.9, "r²SCAN-D4": 30.0, "LC-ωPBE-D3(BJ)": 32.3, "CCSD(T)": 32.4, "ωB97M-V in C-PCM": 34.3}, "energy_without_thermal_terms_by_ωB97M-V_kJ_per_mol": -11.3, "centre": "Si1", "centre's_charge": 0.39, "centre's_neighbours": [{"atoms": "Si1–Si2", "group": "SiH₃, which leaves", "length_ang": 2.347, "bond_order": 1.01, "charge": 0.39}, {"atoms": "Si1–H6", "group": "H", "length_ang": 1.485, "bond_order": 0.96, "charge": -0.13, "angle_from_the_leaving_atom": 111}, {"atoms": "Si1–H7", "group": "H", "length_ang": 1.486, "bond_order": 0.96, "charge": -0.13, "angle_from_the_leaving_atom": 110}, {"atoms": "Si1–H8", "group": "H", "length_ang": 1.488, "bond_order": 0.96, "charge": -0.13, "angle_from_the_leaving_atom": 110}]}, {"point": "saddle 1", "what": "Between the two ends of its descents, Si1–F3 forms.", "unstable_mode_per_cm": "82, which isn't imaginary", "that_mode_mostly_changes": ["Si1–F3"], "free_energy_at_25_C_kJ_per_mol": {"ωB97M-V": 60.7, "PBE0-D3(BJ)": 64.4, "r²SCAN-D4": 59.2, "LC-ωPBE-D3(BJ)": 68.4, "CCSD(T)": 68.0, "ωB97M-V in C-PCM": 58.9}, "energy_without_thermal_terms_by_ωB97M-V_kJ_per_mol": 8.0, "note": "By ωB97M-V, with the thermal terms, it lies under a neighbouring minimum, and so is no barrier from that side.", "centre": "Si1", "centre's_charge": 0.52, "centre's_neighbours": [{"atoms": "Si1–Si2", "group": "SiH₃, which leaves", "length_ang": 2.345, "bond_order": 0.99, "charge": 0.35}, {"atoms": "Si1–F3", "group": "F", "length_ang": 2.034, "bond_order": 0.21, "charge": -0.7, "angle_from_the_leaving_atom": 88}, {"atoms": "Si1–H6", "group": "H", "length_ang": 1.489, "bond_order": 0.93, "charge": -0.17, "angle_from_the_leaving_atom": 120}, {"atoms": "Si1–H7", "group": "H", "length_ang": 1.547, "bond_order": 0.82, "charge": -0.27, "angle_from_the_leaving_atom": 93}, {"atoms": "Si1–H8", "group": "H", "length_ang": 1.489, "bond_order": 0.93, "charge": -0.17, "angle_from_the_leaving_atom": 120}]}, {"point": "intermediate 1", "what": "an adduct", "molecules": "Si₂H₆F⁻ + HF + H₂O", "free_energy_at_25_C_kJ_per_mol": {"ωB97M-V": 60.9, "PBE0-D3(BJ)": 63.7, "r²SCAN-D4": 59.3, "LC-ωPBE-D3(BJ)": 67.3, "CCSD(T)": 68.6, "ωB97M-V in C-PCM": 59.0}, "energy_without_thermal_terms_by_ωB97M-V_kJ_per_mol": 12.8, "centre": "Si1", "centre's_charge": 0.49, "centre's_neighbours": [{"atoms": "Si1–Si2", "group": "SiH₃, which leaves", "length_ang": 2.343, "charge": 0.36}, {"atoms": "Si1–F3", "group": "F", "length_ang": 2.156, "bond_order": 0.17, "charge": -0.72, "angle_from_the_leaving_atom": 86}, {"atoms": "Si1–H6", "group": "H", "length_ang": 1.486, "bond_order": 0.94, "charge": -0.16, "angle_from_the_leaving_atom": 119}, {"atoms": "Si1–H7", "group": "H", "length_ang": 1.535, "bond_order": 0.84, "charge": -0.25, "angle_from_the_leaving_atom": 95}, {"atoms": "Si1–H8", "group": "H", "length_ang": 1.485, "bond_order": 0.94, "charge": -0.16, "angle_from_the_leaving_atom": 119}], "imaginary_modes_counted_as_real_per_cm": ["89i", "5i"]}, {"point": "saddle 2", "what": "Between the two ends of its descents, Si1–Si2 breaks, H12 moves from F4 to O5 and H13 moves from O5 to Si2.", "unstable_mode_per_cm": "1306i", "that_mode_mostly_changes": ["O5–H13", "Si2–H13"], "free_energy_at_25_C_kJ_per_mol": {"ωB97M-V": 95.1, "PBE0-D3(BJ)": 99.2, "r²SCAN-D4": 87.0, "LC-ωPBE-D3(BJ)": 111.1, "CCSD(T)": 106.2, "ωB97M-V in C-PCM": 94.0}, "energy_without_thermal_terms_by_ωB97M-V_kJ_per_mol": 65.7, "centre": "Si1", "centre's_charge": 1.08, "centre's_neighbours": [{"atoms": "Si1–Si2", "group": "SiH₃, which leaves", "length_ang": 3.556, "bond_order": 0.06, "charge": -0.01}, {"atoms": "Si1–F3", "group": "F", "length_ang": 1.639, "bond_order": 0.6, "charge": -0.6, "hydrogen_bonds_accepted": 0, "angle_from_the_leaving_atom": 164}, {"atoms": "Si1–H6", "group": "H", "length_ang": 1.474, "bond_order": 0.92, "charge": -0.17, "angle_from_the_leaving_atom": 77}, {"atoms": "Si1–H7", "group": "H", "length_ang": 1.476, "bond_order": 0.92, "charge": -0.17, "angle_from_the_leaving_atom": 86}, {"atoms": "Si1–H8", "group": "H", "length_ang": 1.476, "bond_order": 0.91, "charge": -0.17, "angle_from_the_leaving_atom": 59}], "other_changing_bonds": [{"atoms": "Si2–H13", "length_ang": 1.856, "bond_order": 0.54}, {"atoms": "F4–H12", "length_ang": 1.105, "bond_order": 0.44}, {"atoms": "O5–H12", "length_ang": 1.253, "bond_order": 0.4}, {"atoms": "O5–H13", "length_ang": 1.238, "bond_order": 0.4}]}, {"point": "the products' complex", "molecules": "SiH₃F₂⁻ + SiH₄ + H₂O", "free_energy_at_25_C_kJ_per_mol": {"ωB97M-V": -85.7, "PBE0-D3(BJ)": -55.3, "r²SCAN-D4": -70.5, "LC-ωPBE-D3(BJ)": -65.7, "CCSD(T)": -78.5, "ωB97M-V in C-PCM": -82.1}, "energy_without_thermal_terms_by_ωB97M-V_kJ_per_mol": -131.1, "centre": "Si1", "centre's_charge": 1.11, "centre's_neighbours": [{"atoms": "Si1–Si2", "group": "SiH₄, which leaves", "length_ang": 4.085, "bond_order": 0, "charge": 0.57}, {"atoms": "Si1–F3", "group": "F", "length_ang": 1.816, "bond_order": 0.39, "charge": -0.67}, {"atoms": "Si1–F4", "group": "F", "length_ang": 1.76, "bond_order": 0.43, "charge": -0.7, "hydrogen_bonds_accepted": 0}, {"atoms": "Si1–H6", "group": "H", "length_ang": 1.487, "bond_order": 0.89, "charge": -0.23}, {"atoms": "Si1–H7", "group": "H", "length_ang": 1.488, "bond_order": 0.9, "charge": -0.22}, {"atoms": "Si1–H8", "group": "H", "length_ang": 1.488, "bond_order": 0.88, "charge": -0.23}], "imaginary_modes_counted_as_real_per_cm": ["17i"]}], "barrier": {"at_25_C_kJ_per_mol": {"ωB97M-V": 95.1, "PBE0-D3(BJ)": 99.2, "r²SCAN-D4": 87.0, "LC-ωPBE-D3(BJ)": 111.1, "CCSD(T)": 106.2, "ωB97M-V in C-PCM": 94.0}, "range_over_the_methods_kJ_per_mol": 24.1, "that_range_as_percent_of_ωB97M-V's_barrier": 25, "by_ωB97M-V_it_runs": "from the separate reactants to saddle 2", "its_parts_by_ωB97M-V_kJ_per_mol": {"energy_in_a_vacuum": 7.8, "the_continuum": 57.9, "zero_point_energy": -11.3, "thermal_enthalpy": 1.7, "minus_T_times_entropy": 39.0}, "the_same_rise_by_the_structures'_B3LYP-D4_kJ_per_mol": 109.4}, "rates": [{"celsius": 25, "barrier_by_ωB97M-V_kJ_per_mol": 95.1, "log10_of_the_rate_per_second_with_1_mol_per_L_of_etchant": {"ωB97M-V": -3.9, "PBE0-D3(BJ)": -4.6, "r²SCAN-D4": -2.4, "LC-ωPBE-D3(BJ)": -6.7, "CCSD(T)": -5.8, "ωB97M-V in C-PCM": -3.7}, "log10_of_the_dilute_rate_constant_from_the_separate_reactants_by_ωB97M-V_L_per_mol_s": -3.9}, {"celsius": 80, "barrier_by_ωB97M-V_kJ_per_mol": 103.0, "log10_of_the_rate_per_second_with_1_mol_per_L_of_etchant": {"ωB97M-V": -2.4, "PBE0-D3(BJ)": -3.0, "r²SCAN-D4": -1.2, "LC-ωPBE-D3(BJ)": -4.7, "CCSD(T)": -4.0, "ωB97M-V in C-PCM": -2.2}}], "net_reaction": {"about": "That bond's reaction with the neutral reagent, between separate molecules in the continuum with no explicit water, each at 1 mol/L but for water, which is pure. Against eight measured equilibria, ωB97M-V's net reactions are 28 kJ/mol (109%) too favourable for the four in which HF replaces a borate's OH, and 6 (47%) off on average for the rest. Against the NBS tables (Wagman et al., J. Phys. Chem. Ref. Data 11, Suppl. 2, 1982), ωB97M-V in SMD hydrates a lone HF 14 kJ/mol (43%) too weakly, and a water 4 kJ/mol (16%) too strongly, which by itself makes the side with HF too high.", "smiles": "F + [SiH3][SiH3] >> F[SiH3] + [SiH4]", "free_energy_at_25_C_kJ_per_mol": {"ωB97M-V": -116.2, "PBE0-D3(BJ)": -93.1, "r²SCAN-D4": -108.8, "LC-ωPBE-D3(BJ)": -101.3, "CCSD(T)": -111.1, "ωB97M-V in C-PCM": -117.5}, "energy_without_thermal_terms_by_ωB97M-V_kJ_per_mol": -111.5}, "other_saddles_or_held_points": {"about": "These are the structures' own B3LYP-D4 energies, with no thermal terms, above the reactants' complex. None is on the paths above.", "list": [{"between": ["intermediate 1", "an intermediate with the bond broken and a new group on the centre"], "is_a_saddle": false, "energy_kJ_per_mol": 79.3, "changing_bonds_ang": ["Si–Si 3.81"]}]}, "starts_in_the_search": 11029, "doubts": ["Some of these results are doubtful; see the notes after them."], "series": ["Si–SiH₃, with H or SiH₃ on the centre, in which what changes is the number of SiH₃ groups on the centre", "Si–SiH₃, with H or OH on the centre, in which what changes is the number of OH groups on the centre", "Si–SiH₃, with H or F on the centre, in which what changes is the number of F groups on the centre", "MH₃–M′H₃, in which what changes is the elements M and M′", "Si–SiH₃, with H or NH₂ on the centre, in which what changes is the number of NH₂ groups on the centre", "SiH₃–SiH₃ with each etchant"], "structures_ang": {"the separate cluster": ["Si 0.959 0.636 -0.232", "Si -0.959 -0.636 0.233", "H 0.786 1.385 -1.506", "H 1.211 1.614 0.860", "H 2.148 -0.247 -0.360", "H -1.225 -1.594 -0.873", "H -0.777 -1.407 1.492", "H -2.143 0.249 0.387"], "the reactants' complex": ["Si 1.699 -0.273 -0.667", "Si -0.372 -1.113 -1.382", "F -1.117 1.946 1.611", "F -1.476 2.338 -0.629", "O -0.225 -0.323 2.589", "H 1.568 1.103 -0.125", "H 2.280 -1.149 0.383", "H 2.644 -0.236 -1.816", "H -1.364 -1.108 -0.276", "H -0.202 -2.517 -1.847", "H -0.906 -0.311 -2.513", "H -1.306 2.151 0.405", "H -0.571 0.518 2.193", "H -0.649 -1.026 2.075"], "saddle 1": ["Si -0.405 -1.652 -0.066", "Si 1.597 -0.624 0.594", "F -1.411 -0.197 0.939", "F 0.470 2.194 -1.751", "O -1.143 2.159 0.073", "H -1.145 -1.127 -1.248", "H 0.335 -2.780 -0.822", "H -1.122 -2.546 0.885", "H 1.493 0.682 1.302", "H 2.480 -0.408 -0.590", "H 2.349 -1.544 1.500", "H -1.277 1.216 0.422", "H -0.206 2.172 -1.004", "H -2.013 2.455 -0.235"], "saddle 2": ["Si -1.968 -0.098 -0.265", "Si 1.127 -1.250 1.052", "F -3.561 0.159 -0.555", "F 0.834 3.079 -0.331", "O 1.462 0.938 -1.096", "H -1.511 1.046 0.545", "H -1.321 -0.158 -1.590", "H -1.891 -1.380 0.461", "H 2.509 -1.461 1.630", "H 0.753 -2.661 0.667", "H 0.313 -1.052 2.309", "H 1.109 2.073 -0.697", "H 1.214 0.064 -0.255", "H 0.932 0.702 -1.874"], "the products' complex": ["Si -1.052 -0.701 -1.539", "Si 1.363 1.746 0.668", "F -0.270 -1.957 -0.487", "F -1.810 0.521 -2.554", "O -0.171 -1.781 2.189", "H 0.184 -0.670 -2.366", "H -2.131 -1.676 -1.850", "H -1.170 0.179 -0.344", "H 0.609 2.581 -0.298", "H 0.472 1.340 1.783", "H 2.498 2.534 1.215", "H -0.199 -0.834 2.393", "H 1.889 0.540 -0.014", "H -0.211 -1.821 1.206"]}, "notes_on_the_results": {"doubts": ["For saddle 1: the surface is so flat that the vibrations don't confirm it as a saddle."]}, "run_times": ["search by a learned potential (OrbMol-v2) plus a model of solvation (14 atoms): 2,065 s on 16 vCPUs (AMD EPYC).", "convergence of saddles, with the descents to their ends, by B3LYP-D4 in C-PCM water, in PySCF, 4 runs (14 atoms): 258 to 1,718 s each on 4 vCPUs (AMD EPYC, Intel Xeon).", "relaxation of the lowest candidates by B3LYP-D4 in C-PCM water, in PySCF, 10 runs (2 to 14 atoms): 12 to 245 s each on 4 vCPUs (AMD EPYC, Intel Xeon).", "vibrations by B3LYP-D4 in C-PCM water, in PySCF, 10 runs (2 to 14 atoms): 7 to 301 s each on 4 vCPUs (AMD EPYC, Intel Xeon).", "search by a learned potential (OrbMol-v2) plus a model of solvation, 5 runs (2 to 8 atoms): 11 to 308 s each on 4 vCPUs (AMD EPYC).", "def2-TZVPD single points in PySCF, in four functionals in SMD water, and in ωB97M-V also in C-PCM and a vacuum, 10 runs (2 to 14 atoms): 11 to 157 s each on 4 vCPUs (AMD EPYC, Intel Xeon)."]}